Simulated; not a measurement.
{"formula": "Ga4As3N", "space_group": "P-43m", "property": "thermal expansion", "method": {"name": "the quasi-harmonic approximation to first order (Grüneisen's relation), by finite displacements in r²SCAN", "program": "The DFT code for the forces and stresses, with our own scripts for the phonons and their sums", "known_error": "In our test of r²SCAN on 24 metals, mostly elements, the mean coefficient near 300 K was typically 10% from the measured one, and nine in ten were within 27%."}, "notes": ["The phonons are frozen waves at 2 special wavevectors, in supercells of up to 32 atoms, with the crystal pulled and pushed by up to 0.8%.", "The modes and the stiffness are kept as at 0 K, so above 300 K a real crystal's coefficient usually rises further than these do.", "The full quasi-harmonic approximation, which lets the crystal soften as it swells and here, as a simplification, takes each frequency as a straight line in the strain, is no surer than the first order.", "In our test, a finer set of wavevectors typically moved the Grüneisen parameter of a group of modes by under 0.1, but by up to 0.4, and its mean frequency by up to 6%.", "The listed modes are at the volume of 0 K, and their Grüneisen parameters are for pressure from all sides. A single mode's is less sure than a group's, above all at a low frequency.", "Left out are defects, melting and other changes of phase, and any anharmonicity beyond the modes' shift with strain.", "A mean coefficient is over the directions, and at one temperature unless a range is named. The bulk moduli are Reuss's bound. Those at 0 and 300 K are the static lattice's at those temperatures' volumes, so they have only the softening that comes from swelling. The modes are grouped by frequency, and their Grüneisen parameters are weighted by heat capacity. Those, the thermal pressures and any compliances are at the volume of 0 K with zero-point motion, and the mean coefficient is the thermal pressure over three times the modulus there.", "Wavevectors q are in the reciprocal axes of the conventional cell."], "caution": "The crystal's structure or ground state is in some doubt; see the notes after the results.", "structure": {"cell": {"a": 5.374}, "sites": [["Ga", "4e", 0.2226, 0.2226, 0.2226], ["As", "3c", 0, 0.5, 0.5], ["N", "1a", 0, 0, 0]], "relaxed_in": "r²SCAN", "starting_structure": "an ordered model of a disordered alloy, made by putting other elements into a structure from the Materials Project or the Crystallography Open Database and relaxing it with the learned potential PET-OMat"}, "values": {"mean_linear_expansion_at_300_K_1e-6_per_K": 7.2, "mean_linear_expansion_by_temperature_1e-6_per_K": {"100 K": 3.1, "200 K": 6.1, "300 K": 7.2, "400 K": 7.7, "500 K": 8.0, "700 K": 8.2, "1000 K": 8.4, "1300 K": 8.5}, "mean_linear_expansion_from_300_to_1000_K_1e-6_per_K": 8.1, "fully_quasi_harmonic_expansion_at_300_K_1e-6_per_K": 7.5, "mean_gruneisen_parameter_at_300_K": 0.98, "mean_frequency_by_third_of_the_modes_cm-1": {"lowest": 92, "middle": 218, "highest": 338}, "gruneisen_parameter_by_third_of_the_modes": {"lowest": 0.2, "middle": 1.3, "highest": 1.5}, "part_of_mean_expansion_by_third_of_the_modes_1e-6_per_K": {"lowest": 0.7, "middle": 3.3, "highest": 3.2}, "thermal_pressure_at_300_K_MPa_per_K": 1.9, "zero_point_swelling_percent_of_volume": 0.49, "volume_at_300_K_Å3_per_atom": 19.57, "density_at_300_K_g_per_cm3": 5.49, "static_bulk_modulus_GPa": 88, "bulk_modulus_at_0_K_GPa": 86, "bulk_modulus_at_300_K_GPa": 85, "heat_capacity_at_constant_pressure_at_300_K_J_per_K_mol_atoms": 22.6, "specific_heat_at_300_K_J_per_g_K": 0.349, "calculated_wavevectors": [{"at": "q = (1/4, 1/4, 0)", "percent_of_zone": 50.0, "modes_as_cm-1_and_gruneisen_parameter": [[52, -0.1], [69, 0.4], [91, -0.2], [94, 0.6], [101, -0.3], [107, 0.7], [111, 0.5], [112, 0.9], [126, 0.9], [196, 1.43], [201, 1.19], [222, 1.16], [233, 1.43], [250, 1.32], [252, 1.57], [255, 1.61], [259, 1.43], [260, 1.2], [265, 1.46], [266, 1.56], [280, 1.33], [449, 1.63], [452, 1.65], [473, 1.56]]}, {"at": "q = (1/2, 1/4, 1/4)", "percent_of_zone": 50.0, "modes_as_cm-1_and_gruneisen_parameter": [[67, -0.7], [80, -0.1], [83, 0.1], [89, 0.3], [96, 0.6], [96, 0.1], [113, 0.2], [117, 0.8], [161, 1.1], [186, 1.35], [199, 1.19], [211, 1.2], [242, 1.52], [243, 1.37], [253, 1.59], [256, 1.57], [258, 1.42], [262, 1.23], [266, 1.47], [268, 1.48], [278, 1.35], [447, 1.65], [459, 1.66], [468, 1.54]]}]}, "ground_state": {"method": "r²SCAN", "program": "dft", "energy_above_hull_meV_per_atom": 221, "magnetic_order": "none"}, "notes_on_the_results": {"notes": ["The wavevectors were chosen by the learned potentials PET-OMAD and PET-MAD, which give 5.6 and 8.0 × 10⁻⁶/K for the mean coefficient, on structures that the potentials relaxed and DFT didn't. In our tests such a set typically missed a denser one's mean coefficient by 1%, and one time in ten by 4%.", "Modes with a negative Grüneisen parameter cancel 3% of what the rest adds to the mean coefficient.", "In DFT the crystal has no imaginary mode at the wavevectors that were calculated for these numbers, near the volume that zero-point motion gives it. The electrons are smeared by 0.25 eV, which can hide an instability that comes from states near the Fermi level. The crystal is stable throughout the zone in the learned potentials PET-OMAD, PET-MAD and PET-OMat, on structures that the potentials relaxed and DFT didn't.", "A separate calculation of its harmonic spectrum, by frozen waves, found no imaginary mode at its own wavevectors.", "The remaining notes are on the crystal's structure and ground state.", "The ground state's bands, in r²SCAN, touch or overlap only slightly, and that functional can close a real gap."]}, "run_times": {"this_property": ["The learned potential PET-OMAD, relaxation, and quasi-harmonic phonons in supercells (8-atom unit cell): 45 s on 4 vCPUs (Intel Xeon).", "The learned potential PET-MAD, relaxation, and quasi-harmonic phonons in supercells (8-atom unit cell): 75 s on 4 vCPUs (Intel Xeon).", "The learned potential PET-OMat, relaxation, and quasi-harmonic phonons in supercells (8-atom unit cell): 44 s on 4 vCPUs (Intel Xeon).", "r²SCAN single point, 8 runs (8 atoms, 9×9×9 k-mesh): 16 to 18 s each on 4 vCPUs (AMD EPYC), summing to 2.3 min.", "r²SCAN single point, 30 runs (32 atoms, 48 k-points): 34 to 72 s each on 16 vCPUs (AMD EPYC), summing to 24 min.", "Together these used 6.9 vCPU-hours."]}}